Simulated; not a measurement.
{"formula": "YZr2Zn2", "space_group": "Cmcm", "property": "plasma frequency and Fermi velocity", "method": {"name": "r²SCAN", "program": "The DFT code and BoltzTraP2 26.3.1", "known_error": "In our tests on 28 metals, its plasma frequencies missed the measured ones by 13% in the median and were mostly too high, most of all in the magnets Fe and FeSn, at 1.7 and 2.6 times the measured."}, "notes": ["BoltzTraP2 interpolated the bands from 3833 irreducible k-points. The sums over the Fermi surface are at 300 K, without spin–orbit coupling. The plasma frequency is Drude's, unscreened. All electrons are taken to have one mean free path λ, which isn't calculated. Correlations that make electrons heavier are left out."], "values": {"plasma_frequency_eV": 2.48, "rms_fermi_velocity_1e5_m_per_s": 2.6, "resistivity_times_mean_free_path_1e-16_ohm_m2": 22.7, "lowest_plasma_frequency_eV": 1.71, "highest_plasma_frequency_eV": 2.99, "resistivity_times_mean_free_path_along_best_axis_1e-16_ohm_m2": 16.2, "resistivity_times_mean_free_path_along_worst_axis_1e-16_ohm_m2": 40.4}, "structure": {"cell": {"a": 3.362, "b": 25.374, "c": 4.894}, "sites": [["Y", "4c", 0, 0.1464, 0.25], ["Zr", "4c", 0, 0.7676, 0.25], ["Zr", "4c", 0, 0.9547, 0.25], ["Zn", "4c", 0, 0.365, 0.25], ["Zn", "4c", 0, 0.5473, 0.25]], "relaxed_in": "r²SCAN", "starting_structure": "a calculated one from the Alexandria database"}, "ground_state": {"method": "r²SCAN", "program": "dft", "energy_above_hull_meV_per_atom": 48, "magnetic_order": "none"}, "notes_on_the_results": {"notes": ["The plasma frequency is 2.99 eV along a, 2.59 along c and 1.71 along b, with a root mean square of 2.48. On their own k-mesh, these sums have 0.73 states per eV and atom at the Fermi level.", "The resistivity times λ is 16.2 × 10⁻¹⁶ Ω m² along a, 21.8 along c and 40.4 along b, with a harmonic mean of 22.7."]}, "run_times": {"this_property": ["r²SCAN single point with band energies, 10 runs (10 atoms, 336 k-points): from 11 s (bands at 96 k-points) to 43 s (bands at 1,916 k-points) on 16 vCPUs (AMD EPYC), summing to 3.8 min.", "BoltzTraP2, band interpolation and Boltzmann transport, 4 runs (10 atoms, 8 bands): from 4 s (96 irreducible k-points) to 13 s (1,388 irreducible k-points) on 4 vCPUs (AMD EPYC), summing to 26 s.", "BoltzTraP2, band interpolation and Boltzmann transport (10 atoms, 8 bands, 3,833 irreducible k-points): 55 s on 32 vCPUs (AMD EPYC).", "Together these used 92 vCPU-minutes."]}}